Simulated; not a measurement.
{"formula": "LaScCu3", "space_group": "Cmcm", "property": "relaxed structure and formation energy", "method": {"name": "r²SCAN", "program": "dft", "known_error": "On alloys and other crystals with few anions or none in our tests, it missed measured formation enthalpies by 0.05 eV per atom and volumes by 1.5% on average. Its competing phases and elements may have used any of our builds. Put on one zero, their energies agreed within 0.13 meV per atom in nine of ten, but about one magnetic run in fifty ended in another state."}, "notes": ["A learned potential took the relaxation's first steps, and DFT finished it. No distortion of lower symmetry was looked for, except any that an order of spins or orbitals brings, so the crystal may be unstable against one.", "The hull is built from a list of measured and predicted phases of these elements, in the same method. Most of those were relaxed by a learned potential and then loosely by DFT, which in a few left the potential's cell as it was.", "In our tests the cohesive energies of 22 transition metals missed by 0.4 eV per atom on average, and a compound carries its elements' errors in proportion.", "The states at the Fermi level are averaged over about 0.1 eV.", "A label such as Cu1 counts that element's sites, in the structure's order.", "The formation energy is relative to double hcp La, hcp Sc (ferromagnetic in r²SCAN, unlike the real metal; the moments lower that metal by about 40 meV per Sc atom) and fcc Cu.", "Our list of phases has no other structure of this formula, so none was compared."], "structure": {"cell": {"a": 3.658, "b": 25.139, "c": 4.215}, "sites": [["La", "4c", 0, 0.0768, 0.25], ["Sc", "4c", 0, 0.7907, 0.25], ["Cu", "4c", 0, 0.3722, 0.25], ["Cu", "4c", 0, 0.4736, 0.25], ["Cu", "4c", 0, 0.6821, 0.25]], "relaxed_in": "r²SCAN", "before_relaxation": {"source": "a calculated one from the Alexandria database", "space_group": "Cmcm", "cell": {"a": 3.662, "b": 25.074, "c": 4.289}, "sites": [["La", "4c", 0, 0.0769, 0.25], ["Sc", "4c", 0, 0.7904, 0.25], ["Cu", "4c", 0, 0.3721, 0.25], ["Cu", "4c", 0, 0.4737, 0.25], ["Cu", "4c", 0, 0.6821, 0.25]]}}, "values": {"formation_energy_eV_per_atom": -0.176, "energy_above_hull_meV_per_atom": 49, "cohesive_energy_eV_per_atom": 4.1, "band_gap_eV": 0.0, "states_at_fermi_level_per_eV_per_atom": 0.82, "unenhanced_sommerfeld_coefficient_mJ_per_K2_per_mol_of_atoms": 1.92, "density_g_per_cm3": 6.42, "volume_Å3_per_atom": 19.38, "magnetic_order": "none", "dimensions_of_bonding": 3, "is_polar": false, "nearest_neighbours_Å": {"Cu–Cu": 2.49, "Sc–Cu": 2.73, "La–Cu": 3.06}, "neighbours": {"La": "12 Cu at 3.06 to 3.22 Å and 2 La at 3.66 Å", "Sc": "7 Cu (1 at 2.73, 2 at 2.75 and 4 at 2.87 Å) and 6 Sc (4 at 3.46 and 2 at 3.66 Å)", "Cu1": "3 Cu (2 at 2.51 and 1 at 2.55 Å), 2 Sc at 2.75 Å and 4 La at 3.07 Å", "Cu2": "3 Cu (2 at 2.49 and 1 at 2.55 Å) and 6 La (4 at 3.06 and 2 at 3.17 Å)", "Cu3": "2 Cu at 2.51 Å, 5 Sc (1 at 2.73 and 4 at 2.87 Å) and 2 La at 3.22 Å"}, "shortest_distances_of_other_pairs_Å": {"La–Sc": 3.94}, "lowest_mixture_of_other_formulas": [{"formula": "LaCu2", "space_group": "P6/mmm", "share_of_atoms": 0.6, "formation_energy_eV_per_atom": -0.195, "structure_is_from": "the Materials Project"}, {"formula": "ScCu", "space_group": "Pm-3m", "share_of_atoms": 0.4, "formation_energy_eV_per_atom": -0.27, "structure_is_from": "the Materials Project"}], "energy_above_that_mixture_meV_per_atom": 49}, "notes_on_the_results": {"notes": ["No lower state came from starting with parallel or opposed spins."]}, "run_times": {"relaxation_and_ground_state": ["The learned potential PET-MAD, first guess at the structure, which DFT may not use (10 atoms): 11 s on 4 vCPUs (AMD EPYC).", "r²SCAN single point, 8 runs (10 atoms): from 15 s (200 k-points, light settings) to 49 s (200 k-points, spin-polarised, light settings) on 4 vCPUs (AMD EPYC), summing to 4.4 min.", "r²SCAN single point, 4 runs (20 atoms, spin-polarised, light settings): from 22 s (100 k-points) to 46 s (120 k-points) on 16 vCPUs (AMD EPYC), summing to 2.4 min.", "r²SCAN relaxation (10 atoms, 336 k-points, 7 steps): 17 s on 16 vCPUs (AMD EPYC).", "r²SCAN single point with band energies (10 atoms, 384 k-points, bands at 239 k-points): 17 s on 16 vCPUs (AMD EPYC).", "Together these used 66 vCPU-minutes."]}}